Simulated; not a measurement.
{"formula": "Hf7ZrO16", "space_group": "P-1", "property": "relaxed structure and formation energy", "method": {"name": "r²SCAN", "program": "dft", "known_error": "On oxides and halides in our tests, it missed measured formation enthalpies by 0.07 eV per atom and volumes by 1% on average. Its competing phases and elements may have used one too. Put on one zero, their energies agreed within 0.13 meV per atom in nine of ten, but about one magnetic run in fifty ended in another state."}, "notes": ["A learned potential took the relaxation's first steps, and DFT finished it. No distortion of lower symmetry was looked for, except any that an order of spins or orbitals brings, so the crystal may be unstable against one.", "The values with spin–orbit coupling rest on a further run, with no atom moved. All the others leave it out.", "The hull is built from a list of measured and predicted phases of these elements, in the same method. Most of those were relaxed by a learned potential and then loosely by DFT, which in a few left the potential's cell as it was.", "In our tests the cohesive energies of 22 transition metals missed by 0.4 eV per atom on average, and a compound carries its elements' errors in proportion.", "A label such as Hf1 counts that element's sites, in the structure's order.", "The formation energy is relative to hcp Hf, ω-Zr (lower in r²SCAN than its usual form) and O₂ molecules.", "Our list of phases has no other structure of this formula, so none was compared.", "The gap in r²SCAN is typically 20 to 30% too narrow, by our tests."], "caution": "Some of these results are doubtful; see the notes after them.", "values": {"formation_energy_eV_per_atom": -3.794, "energy_above_hull_meV_per_atom": 0, "cohesive_energy_eV_per_atom": 7.78, "band_gap_eV": 4.5, "density_g_per_cm3": 9.55, "volume_Å3_per_atom": 11.57, "magnetic_order": "none", "formation_energy_with_spin_orbit_eV_per_atom": -3.79, "band_gap_with_spin_orbit_eV": 4.49, "dimensions_of_bonding": 3, "is_polar": false, "nearest_neighbours_Å": {"Hf–O": 2.04, "Zr–O": 2.05}, "neighbours": {"Hf1, Hf2, Hf3, Hf4, Hf5, Hf6 and Hf7": "7 O at 2.04 to 2.25 Å", "Zr": "7 O at 2.05 to 2.26 Å", "O1, O2, O8, O10 and O16": "3 Hf at 2.04 to 2.14 Å", "O3 and O11": "3 Hf at 2.14 to 2.25 Å and 1 Zr at 2.26 Å", "O4, O5, O6 and O13": "4 Hf at 2.13 to 2.25 Å", "O7 and O15": "2 Hf at 2.04 to 2.14 Å and 1 Zr at 2.05 to 2.06 Å", "O9": "2 Hf at 2.04 and 2.05 Å and 1 Zr at 2.16 Å", "O12 and O14": "1 Zr at 2.15 to 2.18 Å and 3 Hf at 2.14 to 2.25 Å"}, "shortest_distances_of_other_pairs_Å": {"Hf–Hf": 3.31, "Hf–Zr": 3.32}, "lowest_mixture_of_other_formulas": [{"formula": "HfO2", "space_group": "P2_1/c", "share_of_atoms": 0.875, "formation_energy_eV_per_atom": -3.802, "structure_is_from": "the Materials Project"}, {"formula": "ZrO2", "space_group": "P2_1/c", "share_of_atoms": 0.125, "formation_energy_eV_per_atom": -3.742, "structure_is_from": "the Materials Project"}], "energy_above_that_mixture_meV_per_atom": 0}, "structure": {"cell": {"a": 8.501, "b": 8.502, "c": 9.49, "alpha": 110.88, "beta": 108.04, "gamma": 104.81}, "sites": [["Hf", "2i", 0.1248, 0.1172, 0.284], ["Hf", "2i", 0.1249, 0.6171, 0.784], ["Hf", "2i", 0.1667, 0.4087, 0.0337], ["Hf", "2i", 0.166, 0.9085, 0.5341], ["Hf", "2i", 0.3331, 0.091, 0.9659], ["Hf", "2i", 0.3327, 0.59, 0.4655], ["Hf", "2i", 0.375, 0.3833, 0.7161], ["Zr", "2i", 0.3758, 0.8832, 0.2169], ["O", "2i", 0.0886, 0.1317, 0.887], ["O", "2i", 0.0887, 0.6315, 0.387], ["O", "2i", 0.1094, 0.6458, 0.0139], ["O", "2i", 0.1103, 0.1475, 0.5154], ["O", "2i", 0.1317, 0.345, 0.2349], ["O", "2i", 0.1318, 0.8452, 0.7348], ["O", "2i", 0.2442, 0.9525, 0.3635], ["O", "2i", 0.2447, 0.4518, 0.8629], ["O", "2i", 0.2551, 0.0494, 0.1371], ["O", "2i", 0.2552, 0.5479, 0.637], ["O", "2i", 0.3667, 0.1546, 0.7648], ["O", "2i", 0.3678, 0.6529, 0.2649], ["O", "2i", 0.3896, 0.3528, 0.4847], ["O", "2i", 0.3895, 0.8528, 0.9837], ["O", "2i", 0.4098, 0.8668, 0.612], ["O", "2i", 0.4113, 0.368, 0.1122]], "relaxed_in": "r²SCAN", "before_relaxation": {"source": "an ordered model of a disordered alloy, made by putting other elements into a structure from the Materials Project or the Crystallography Open Database and relaxing it with the learned potential PET-OMat", "space_group": "P-1", "cell": {"a": 8.518, "b": 8.52, "c": 9.553, "alpha": 110.76, "beta": 107.84, "gamma": 104.92}, "sites": [["Hf", "2i", 0.1244, 0.1166, 0.284], ["Hf", "2i", 0.1248, 0.6165, 0.784], ["Hf", "2i", 0.1674, 0.4088, 0.0335], ["Hf", "2i", 0.1665, 0.9085, 0.534], ["Hf", "2i", 0.3323, 0.0909, 0.9657], ["Hf", "2i", 0.3319, 0.5895, 0.4652], ["Hf", "2i", 0.3752, 0.3842, 0.7162], ["Zr", "2i", 0.376, 0.8841, 0.217], ["O", "2i", 0.088, 0.1302, 0.8918], ["O", "2i", 0.088, 0.6296, 0.3918], ["O", "2i", 0.109, 0.6452, 0.0124], ["O", "2i", 0.11, 0.1474, 0.5142], ["O", "2i", 0.1325, 0.3458, 0.2359], ["O", "2i", 0.1326, 0.8463, 0.7358], ["O", "2i", 0.2373, 0.9471, 0.3586], ["O", "2i", 0.238, 0.4462, 0.8577], ["O", "2i", 0.2615, 0.0552, 0.142], ["O", "2i", 0.2619, 0.5536, 0.642], ["O", "2i", 0.3653, 0.1533, 0.7632], ["O", "2i", 0.3669, 0.6513, 0.2636], ["O", "2i", 0.3897, 0.3531, 0.4859], ["O", "2i", 0.3895, 0.853, 0.9845], ["O", "2i", 0.4101, 0.8679, 0.6063], ["O", "2i", 0.4119, 0.3695, 0.1069]]}}, "notes_on_the_results": {"notes": ["Through its 7 O, each Hf shares edges with 5 to 7 Hf and 0 to 2 Zr, and corners with 2 to 4 Hf and 0 to 2 Zr. Through its 7 O, Zr shares edges with 7 Hf, and corners with 4 Hf.", "No moments survive from a start with parallel spins.", "Whether the band gap is direct is left open, since the calculated cell is nearly 4 copies of a smaller one, whose bands it folds together."]}, "run_times": {"relaxation_and_ground_state": ["The learned potential PET-MAD, first guess at the structure, which DFT may not use (48 atoms): 20 s on 4 vCPUs (AMD EPYC).", "r²SCAN single point, 3 runs (48 atoms): from 14 s (18 k-points) to 47 s (80 k-points) on 16 vCPUs (AMD EPYC), summing to 91 s.", "r²SCAN relaxation (48 atoms, 3×3×3 k-mesh, 6 steps): 31 s on 16 vCPUs (AMD EPYC).", "r²SCAN single point with band energies, 2 runs (48 atoms, 3×3×3 k-mesh): 36 s (bands at 32 k-points) and 72 s (bands at 97 k-points) on 16 vCPUs (AMD EPYC).", "r²SCAN+SOC single point with band energies (48 atoms, 18 k-points, bands at 15 k-points): 87 s on 16 vCPUs (AMD EPYC).", "Together these used 86 vCPU-minutes."]}}